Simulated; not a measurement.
{"formula": "Tl3BO3", "space_group": "P6_3/m", "property": "quasiparticle band gap", "method": {"name": "G₀W₀ from r²SCAN, without phonons or spin–orbit coupling, but for the values that name the coupling", "program": "dft", "known_error": "In our tests on nine simple compounds of Tl, Pb or Bi, G₀W₀ from r²SCAN was 0.3 eV too wide on average with spin–orbit coupling."}, "notes": ["For the gap with spin–orbit coupling, each band edge is moved as the coupling moves it in r²SCAN.", "The DFT code gives the quasiparticle levels, and our own scripts extrapolate them in plane waves and k-points and interpolate them onto a denser mesh of k-points.", "Coordinates of k are in the reciprocal axes of the conventional cell."], "values": {"band_gap_eV": 2.51, "gap_type": "indirect", "valence_top_at": "near k = (0, 0, 0.18)", "conduction_bottom_at": "Γ", "least_direct_gap_eV": 2.62, "least_direct_gap_at": "Γ", "numerical_error_eV": 0.09, "quasiparticle_weight_at_valence_top": 0.77, "quasiparticle_weight_at_conduction_bottom": 0.82, "gap_between_the_same_states_in_r²SCAN_eV": 1.65, "gap_between_the_same_states_with_bare_exchange_eV": 7.4, "band_gap_with_spin_orbit_eV": 2.49, "least_direct_gap_with_spin_orbit_eV": 2.61}, "structure": {"cell": {"a": 9.317, "c": 3.737}, "sites": [["Tl", "6h", 0.3567, 0.0588, 0.25], ["B", "2c", "1/3", "2/3", 0.25], ["O", "6h", 0.1621, 0.5906, 0.25]], "relaxed_in": "r²SCAN", "starting_structure": "a measured one from the Crystallography Open Database"}, "ground_state": {"method": "r²SCAN", "program": "dft", "energy_above_hull_meV_per_atom": 0, "band_gap_eV": 1.65, "band_gap_with_spin_orbit_eV": 1.63, "magnetic_order": "none"}, "notes_on_the_results": {"notes": ["On 20 k-points, with the screening and the empty bands cut off at 100 eV, G₀W₀'s gap is an unconverged 2.09 eV. Extrapolating the mesh, from 12 and 20 points, changes that by −0.02 eV. Extrapolating the basis, by runs with harder PAW files and cutoffs of up to 260 eV on a coarser mesh, and by a remainder that is fitted to higher cutoffs in small cells, changes it by +0.44 eV. An edge lies between the mesh's points, where the correction is interpolated. The numerical error is about ±0.09 eV, mostly from the basis."]}, "run_times": {"this_property": ["G₀W₀@r²SCAN quasiparticle energies with their ground state, 5 runs (14 atoms): from 11 s (3 k-points, 698 bands, 100 eV screening cutoff) to 64 s (20 k-points, 698 bands, 100 eV screening cutoff) on 4 vCPUs, summing to 2.8 min.", "G₀W₀@r²SCAN quasiparticle energies with their ground state (14 atoms, 3 k-points, 2,759 bands, 260 eV screening cutoff): 45 s on 16 vCPUs (AMD EPYC).", "r²SCAN single point with band energies, 2 runs (14 atoms, 54 k-points): 7 s (bands at 8 k-points) and 10 s (bands at 2 k-points) on 4 vCPUs (AMD EPYC).", "r²SCAN+SOC single point with band energies (14 atoms, 54 k-points, with a search for the band edges over many further k-points): 10 s on 16 vCPUs (AMD EPYC).", "Together these used 27 vCPU-minutes."]}}